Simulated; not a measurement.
{"formula": "Tl2U3TaO12", "space_group": "P-1", "property": "orbital make-up of the electronic states", "method": {"name": "r²SCAN+U (U = 1 eV on uranium), with Löwdin's projections of the states", "program": "dft", "known_error": "We haven't tested it with a U on an f shell, and without a U another choice of orbitals often changes a share by 10 to 60% of itself, and typically moves a centre by 0.1 eV, or by 0.3 for an early metal's d and 0.7 for a metal's p."}, "notes": ["The DFT code projects the states on free atoms' orbitals, made orthogonal by Löwdin's method, and our own script averages over energy, so counts and shares are approximate.", "A shell's centre is the mean energy of the middle 80% of its filled states, over all its element's atoms, and its marks are the means around their 10% and 90% points. Its count includes its share of the bonds, so a formally empty shell has one too.", "What a shell has below the lowest energy that is counted, as in the 2s bands of N, O and F, is left out, so its count can be short.", "Energies are from the valence-band top, and states are counted down to −12 eV, or −17 for Tl 6s. A shell may have gaps between its marks, so its centre is a mean and needn't be a level. Weight in a distant band can pull a mark far out, and the centre too.", "The U lowers the filled states of the shell that it acts on and raises the empty ones, so these figures depend on its size.", "In reality the 5f states of U are much changed by spin–orbit coupling and by correlation, which are left out, so their figures are only a rough guide.", "The shares of the highest filled and the lowest empty state are means over any states that are degenerate with them. Those within 0.3 eV can differ, since a flatter band nearby can outweigh that state.", "Most metals' empty p shells aren't projected on, so their neighbours' counts and shares take in part of that weight.", "The d shell of U is wide enough to take in part of the neighbours' states, so its weight in the filled states can be too high.", "These states are calculated without spin–orbit coupling, which would split Ta 5d and Tl 6p.", "The remaining notes are on the crystal's structure and ground state.", "The ground state's moments on uranium are the spins alone, without the orbital moments that spin–orbit coupling brings. The real moments on uranium, and their order, may be quite different, or they may vanish.", "In our tests on UO₂, CeO₂ and CeF₃, the gap in r²SCAN+U was about 1 to 3 eV too narrow (against the measured gaps in Chen and Kaltsoyannis, J. Phys. Chem. C 126, 11426, 2022; Lukens et al., Chemical Science, 2023; and Itoh et al., Journal of Luminescence, 2009).", "With spin–orbit coupling a gap in r²SCAN+U is usually too narrow, so it needn't be nearer the real one than the gap without.", "r²SCAN+U can choose the wrong magnetic order, or give one to a crystal that really has none."], "caution": "The crystal's structure or ground state is in some doubt; see the notes after the results.", "structure": {"cell": {"a": 7.698, "b": 7.701, "c": 7.716, "alpha": 62.29, "beta": 61.79, "gamma": 61.74}, "sites": [["Tl", "2i", 0.0306, 0.3169, 0.3019], ["U", "1a", 0, 0, 0], ["U", "1e", 0.5, 0.5, 0], ["U", "1f", 0.5, 0, 0.5], ["Ta", "1d", 0.5, 0, 0], ["O", "2i", 0.1825, 0.6786, 0.0589], ["O", "2i", 0.1945, 0.0614, 0.668], ["O", "2i", 0.1997, 0.0597, 0.0641], ["O", "2i", 0.4287, 0.3201, 0.3055], ["O", "2i", 0.4352, 0.2971, 0.9503], ["O", "2i", 0.4398, 0.9499, 0.2964]], "relaxed_in": "r²SCAN+U (U = 1 eV on uranium)", "starting_structure": "a calculated one from the Alexandria database"}, "values": {"filled_shells": {"Tl 6s": {"electrons_per_atom": 1.9, "centre_eV": -3.81, "lower_mark_eV": -5.6, "upper_mark_eV": -2.0}, "Tl 6p": {"electrons_per_atom": 0.4, "centre_eV": -3.16, "lower_mark_eV": -5.0, "upper_mark_eV": -1.5}, "U 6d": {"electrons_per_atom": 1.6, "centre_eV": -4.09, "lower_mark_eV": -5.4, "upper_mark_eV": -2.4}, "U 5f": {"electrons_per_atom": 2.4, "centre_eV": -2.44, "lower_mark_eV": -4.0, "upper_mark_eV": -0.3}, "Ta 5d": {"electrons_per_atom": 2.2, "centre_eV": -4.45, "lower_mark_eV": -5.6, "upper_mark_eV": -2.8}, "O 2p": {"electrons_per_atom": 4.6, "centre_eV": -2.94, "lower_mark_eV": -4.9, "upper_mark_eV": -1.4}}, "shares_within_0.3_eV_of_the_valence_band_top_percent": {"U 5f": 99}, "shares_within_0.3_eV_of_the_conduction_band_bottom_percent": {"U 5f": 98}, "shares_of_the_highest_filled_state_percent": {"U 5f": 99}, "shares_of_the_lowest_empty_state_percent": {"U 5f": 97, "Tl 6p": 1, "O 2p": 1, "Ta 5d": 1}, "other_spins_edge_below_the_valence_band_top_eV": 0.87, "other_spins_edge_above_the_conduction_band_bottom_eV": 0.01, "top_and_bottom_have_opposite_spins": true}, "ground_state": {"method": "r²SCAN+U", "program": "dft", "energy_above_hull_meV_per_atom": 52, "magnetic_order": "ferromagnetic", "kind_of_order_is_decided_in_this_method": false}, "notes_on_the_results": {"notes": ["The remaining notes are on the crystal's structure and ground state.", "The crystal's relaxation moved far from the starting structure.", "The crystal's relaxation began in space group R-3m with 18 atoms in the primitive cell, and didn't keep that symmetry.", "The magnetic order is undecided, since the lowest states are too close to rank with confidence. The spins lie 7.7 Å or more apart and hardly couple, so they would be paramagnetic at all but the lowest temperatures.", "The electrons with a U may settle in several states, and this is the lowest that a search found in this cell. An order of f orbitals can distort a crystal far more here than it really does."]}, "run_times": {"this_property": ["r²SCAN+U single point with density of states (18 atoms, 4×4×4 k-mesh, 9×9×9 k-mesh for the density of states, spin-polarised): 4.6 min on 16 vCPUs (Intel Xeon)."]}}